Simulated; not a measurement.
{"formula": "Er2Cu2In", "space_group": "P4/mbm", "property": "electric field gradients and quadrupole couplings", "method": {"name": "r²SCAN", "program": "our DFT code", "known_error": "In our tests on 74 crystals, 83 quadrupole couplings of various elements lay typically 10% from the measured ones, and within 25% four times in five, though small ones can be far off."}, "notes": ["The gradients are for atoms at rest. Vzz is the tensor's principal value of largest size. A coupling is the size of eQVzz/h, for the isotope's tabulated quadrupole moment Q (Stone, IAEA, INDC(NDS)-0833, 2021).", "Spin–orbit coupling is left out, which can move the gradients at and beside In. In our tests it moved some heavy elements' by next to nothing, and Bi's in Bi₂Se₃ by over half.", "In our tests on five metals of lanthanides with 4f in the core, each relaxed in both codes, our DFT code's and VASP's gradients at atoms other than the lanthanide and Pt differed by up to a quarter, and small ones and their asymmetries by more.", "Any hyperfine field from the 4f moments of Er is left out.", "The remaining notes are on the crystal's structure and ground state.", "Er is calculated as trivalent, with its 4f electrons held in the core, so their moment and levels are left out. Its PAW file is pslibrary's, regenerated with an added f projector that was set by agreement with VASP."], "caution": "Some of these results are doubtful; see the notes after them.", "values": {"sites": {"Er": {"Vzz_1e21_V_per_m2": null}, "Cu": {"Vzz_1e21_V_per_m2": 4.27, "asymmetry": 0.84, "Vzz_axis": "along c", "isotope": "63Cu", "quadrupole_coupling_size_MHz": 22.7, "highest_NQR_line_MHz": 12.6}, "In": {"Vzz_1e21_V_per_m2": 9.95, "asymmetry": 0.0, "isotope": "115In", "quadrupole_coupling_size_MHz": 186, "highest_NQR_line_MHz": 31.0}}}, "structure": {"cell": {"a": 7.424, "c": 3.675}, "sites": [["Er", "4g", 0.1716, 0.6716, 0], ["Cu", "4h", 0.3795, 0.8795, 0.5], ["In", "2b", 0, 0, 0.5]], "relaxed_in": "r²SCAN", "starting_structure": "a calculated one from the Materials Project"}, "ground_state": {"method": "r²SCAN", "program": "our DFT code", "energy_above_hull_meV_per_atom": 0, "magnetic_order_without_4f_moments": "none"}, "notes_on_the_results": {"notes": ["In 10²¹ V/m², Vzz comes out as +7.91 (asymmetry 0.71) at Er. That isn't given as a value, since the 4f electrons are frozen as a round shell, which leaves out their own gradient.", "By Löwdin's projections, Cu's d orbitals hold 9.68 electrons, and dxy + dx²−y² − (dxz + dyz)/2 − dz² is +0.01, with z along the axis of Vzz. These counts move charge from anions to cations, so they compare only between sites with like neighbours, and to about 0.03 electron. A positive imbalance makes Vzz more positive, but uneven p orbitals, which aren't counted, often outweigh it.", "At In, a coarser mesh of k-points may change the gradient by up to a quarter, or by 0.04 × 10²¹ V/m² where it is small.", "Where the asymmetry is near 1, Vzz's sign and axis say little."]}, "run_times": {"this_property": ["Our DFT code, r²SCAN single point with electric field gradients (10 atoms, 1,944 k-points): 22 s on 16 vCPUs (AMD EPYC).", "Our DFT code, r²SCAN single point with electric field gradients (10 atoms, 900 k-points): 34 s on 4 vCPUs (AMD EPYC).", "Our DFT code, r²SCAN single point (10 atoms, 448 k-points): 42 s on 4 vCPUs (AMD EPYC).", "Together these used 11 vCPU-minutes."]}}